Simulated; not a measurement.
{"formula": "CaScCr2O8", "space_group": "I-4m2", "property": "relaxed structure and formation energy", "method": {"name": "r²SCAN+U (U = 1 eV on Cr)", "program": "dft", "known_error": "On oxides and halides with a U in our tests, it missed measured formation enthalpies by 0.03 eV per atom and volumes by 1% on average. Its competing phases and elements may have used any of our builds. Put on one zero, their energies agreed within 0.13 meV per atom in nine of ten, but about one magnetic run in fifty ended in another state."}, "notes": ["A learned potential took the relaxation's first steps, and DFT finished it. No distortion of lower symmetry was looked for, except any that an order of spins or orbitals brings, so the crystal may be unstable against one.", "The hull is built from a list of measured and predicted phases of these elements, in the same method. Most of those were relaxed by a learned potential and then loosely by DFT, which in a few left the potential's cell as it was.", "The energies of the metals with a U, and of O₂, F₂ and Cl₂, each have a shift that is fitted to measured formation enthalpies.", "The states at the Fermi level are averaged over about 0.1 eV.", "A label such as Cr1 counts that element's sites, in the structure's order.", "The formation energy is relative to fcc Ca, hcp Sc (ferromagnetic in r²SCAN, unlike the real metal; the moments lower that metal by about 40 meV per Sc atom), Cr's fitted energy and O₂'s fitted energy.", "Our list of phases has no other structure of this formula, so none was compared.", "r²SCAN+U can choose the wrong magnetic order, or give one to a crystal that really has none."], "caution": "Some of these results are doubtful; see the notes after them.", "structure": {"cell": {"a": 6.96, "c": 6.132}, "sites": [["Ca", "2a", 0, 0, 0], ["Sc", "2c", 0, 0.5, 0.25], ["Cr", "2b", 0, 0, 0.5], ["Cr", "2d", 0, 0.5, 0.75], ["O", "8i", 0.1971, 0, 0.6639], ["O", "8i", 0.3197, 0, 0.0796]], "relaxed_in": "r²SCAN+U (U = 1 eV on Cr)", "before_relaxation": {"source": "a calculated one from the Alexandria database", "space_group": "I-4m2", "cell": {"a": 7.051, "c": 6.213}, "sites": [["Ca", "2a", 0, 0, 0], ["Sc", "2c", 0, 0.5, 0.25], ["Cr", "2b", 0, 0, 0.5], ["Cr", "2d", 0, 0.5, 0.75], ["O", "8i", 0.1982, 0, 0.6656], ["O", "8i", 0.3194, 0, 0.0794]]}}, "values": {"formation_energy_eV_per_atom": -2.505, "energy_above_hull_meV_per_atom": 75, "band_gap_eV": 0.0, "states_at_fermi_level_per_eV_per_atom": 0.15, "unenhanced_sommerfeld_coefficient_mJ_per_K2_per_mol_of_atoms": 0.34, "density_g_per_cm3": 3.54, "volume_Å3_per_atom": 12.38, "magnetic_order": "ferromagnetic", "kind_of_order_is_decided_in_this_method": false, "net_moment_μB_per_formula_unit": 1.0, "dimensions_of_bonding": 3, "is_polar": false, "nearest_neighbours_Å": {"Cr–O": 1.63, "Sc–O": 2.17, "Ca–O": 2.28}, "neighbours": {"Ca": "8 O (4 at 2.28 and 4 at 2.48 Å) [distorted CaO₈ triangular dodecahedron]", "Sc": "8 O (4 at 2.17 and 4 at 2.38 Å) [distorted ScO₈ triangular dodecahedron]", "Cr1": "4 O at 1.70 Å [CrO₄ tetrahedron]", "Cr2": "4 O at 1.63 Å [CrO₄ tetrahedron, angles 100 to 114°]", "O1": "1 Cr at 1.70 Å, 1 Sc at 2.17 Å (Cr–O–Sc 158°) and 1 Ca at 2.48 Å", "O2": "1 Cr at 1.63 Å, 1 Ca at 2.28 Å and 1 Sc at 2.38 Å"}, "shortest_distances_of_other_pairs_Å": {"Ca–Cr": 3.07, "Sc–Cr": 3.07, "Ca–Sc": 3.8, "Cr–Cr": 3.8}, "lowest_mixture_of_other_formulas": [{"formula": "CaCrO4", "space_group": "I4_1/amd", "share_of_atoms": 0.5, "formation_energy_eV_per_atom": -2.456, "structure_is_from": "the Materials Project"}, {"formula": "Sc2Cr3O12", "space_group": "R32", "share_of_atoms": 0.236, "formation_energy_eV_per_atom": -2.308, "structure_is_from": "our own calculations"}, {"formula": "Sc2O3", "space_group": "Ia-3", "share_of_atoms": 0.139, "formation_energy_eV_per_atom": -3.946, "structure_is_from": "the Materials Project"}, {"formula": "CrO2", "space_group": "P4_2/mnm", "share_of_atoms": 0.125, "formation_energy_eV_per_atom": -2.077, "structure_is_from": "the Materials Project"}], "energy_above_that_mixture_meV_per_atom": 75}, "notes_on_the_results": {"notes": ["Through its 8 O, Ca shares edges with 4 Sc and 2 Cr, and corners with 4 Cr. Through its 8 O, Sc shares edges with 4 Ca and 2 Cr, and corners with 4 Cr. Through its 4 O, Cr1 shares edges with 2 Ca, and corners with 4 Sc. Through its 4 O, Cr2 shares edges with 2 Sc, and corners with 4 Ca.", "The magnetic order is undecided, since the lowest states are too close to rank with confidence.", "The Cr ions lie on a symmetry axis and, by a rough count from the net moment, may have their d level partly filled. Uniform strains that split it led to no clearly lower state, but no run started from a Jahn–Teller distortion that alternates from ion to ion. So r²SCAN+U could have missed a gap that needs such a distortion, or an order of the orbitals or charges.", "Occupations of the d shells' natural orbitals, out of 1 for each spin, with U = 1 eV on Cr: Cr1, majority 0.94, 0.46, 0.43, 0.39 × 2 and minority 0.38, 0.36 × 2, 0.34, 0.28; Cr2, majority 0.45 × 2, 0.44, 0.43 × 2 and minority 0.44 × 2, 0.43, 0.42, 0.39.", "The electrons with a U may settle in several states, and this is the lowest that a search found in this cell.", "Its Fermi level lies about 0.2 eV above a gap of about 1.7 eV, with 1 electron between them for every 12 atoms.", "The crystal comes out as a metal with its U, which suits insulators: a U favours moments, and an order of charges or orbitals that would open a gap can be missed."]}, "run_times": {"relaxation_and_ground_state": ["The learned potential PET-OMat, first guess at the structure, which DFT may not use (12 atoms): 8 s on 4 vCPUs (AMD EPYC).", "r²SCAN+U single point, 21 runs: from 8 s (12 atoms, 5×5×5 k-mesh, light settings) to 39 s (24 atoms, 48 k-points, spin-polarised, light settings) on 4 vCPUs, summing to 5.2 min.", "r²SCAN+U single point, 11 runs (spin-polarised): from 15 s (24 atoms, 72 k-points, light settings) to 67 s (24 atoms, 288 k-points) on 16 vCPUs (AMD EPYC), summing to 5.5 min.", "r²SCAN+U search for the lowest filling of the orbitals, 2 runs (12 atoms, 3×3×3 k-mesh, spin-polarised, light settings): 9 s to 1.7 min each on 4 vCPUs.", "r²SCAN+U relaxation, 7 runs: from 14 s (12 atoms, 256 k-points, 7 steps) to 79 s (24 atoms, 144 k-points, spin-polarised, 4 steps) on 16 vCPUs (AMD EPYC), summing to 4.2 min.", "r²SCAN+U single point with band energies, 2 runs (12 atoms, 576 k-points, spin-polarised): 15 s (bands at 3 k-points) and 23 s (bands at 149 k-points) on 16 vCPUs (AMD EPYC).", "Together these used 3.2 vCPU-hours."]}}